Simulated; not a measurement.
{"fragment": "CCHCH2CCCH2CH2CHO", "formula": "C8H8O", "face": "Ir(211)", "about": "Part of a network of reactions for the thermal atomic layer deposition of Ir on itself. The slab was cut from the crystal at rev-vdW-DF2's lattice (a = 3.859 Å), and is 8.5 Å thick, with its lowest 50% of atoms held. It has (111) terraces three atoms wide, between (100) steps. In rev-vdW-DF2's tests of this slab with Cl, CO and an adatom, a finer k-mesh than the energies' moved an energy of adsorption by up to 0.008 eV (0.4%), a wider cell (where the site was the same) by 0.009 eV (0.5%), and more held layers by 0.02 eV (1.2%), where the percentages are of those energies' mean size.", "method": "Plane-wave PAW DFT. rev-vdW-DF2 made the structures and vibrations, from starts that learned potentials proposed, and r²SCAN+rVV10, optB88-vdW and RPBE are single points on those structures. optB88-vdW is close kin to rev-vdW-DF2, so their agreement shows little, and RPBE has no dispersion, so it binds large fragments too weakly. A star marks what is adsorbed. Each fragment is alone in its cell on a clean face, where a film that grows is crowded and rough. Energies are electronic, with no zero-point energy unless they say so. The slab is Ir72, with its lowest 36 atoms held, in a cell of 1.09 nm² by 25 Å, with a dipole correction. Its k-mesh is 2×2 shifted for structures and 3×3 shifted for energies, which are extrapolated from a Gaussian smearing of 0.2 eV. Each energy had a search for lower electronic states. rev-vdW-DF2's also tested for a magnet, and the other methods have spin only where it found one. Free molecules and solids were relaxed in rev-vdW-DF2 too, in cells and meshes of their own, and each method has one cutoff for them and the slab. Atoms count as bonded within 1.22 times the sum of their covalent radii plus 0.1 Å, and hollows of different stacking aren't told apart. Wavenumbers are with the slab held still, so by the reduced mass the stretch of a bond to one of its atoms is too low, by up to about half where that atom is much the lighter.", "search": "The learned potential PET-MAD relaxed 112 starts, which were made by docking it at random sites. It then tried 96 changes to the lowest. Another learned potential relaxed 144 more starts. DFT relaxed 4 of the proposed structures.", "known_errors": ["Against 9 binding energies of H, O and small molecules on Ru, Rh and Ir, derived from measurements, the mean absolute error was 0.33 eV (29% of the mean size) in rev-vdW-DF2, 0.49 (43%) in r²SCAN+rVV10, 0.33 (29%) in optB88-vdW and 0.29 (25%) in RPBE. In rev-vdW-DF2, all of them were too strong. RPBE's error is mostly that of NH₃ and two alkanes, which it binds too weakly or not at all. In rev-vdW-DF2, 7 differences between them of over 0.2 eV (0.61 on average) were 25% off, and 100% had the right sign. So rev-vdW-DF2 missed our pass mark (0.2 eV and 25%, with differences under 50% off and 85% right in sign). Trends between faces are barely tested. No measured case had a halogen, a precursor or a large ligand, or was on Mo or a compound.", "A random 75 early fragments were searched again, about three times as hard and from another seed. In rev-vdW-DF2 that found a state over 0.1 eV lower (3% of a mean formation energy) in 6 of them, by at most 0.8 eV. The larger ones among them had had about 50 to 65 starts on PET-MAD, where later ones have 112."], "first_starts_that_became_something_else_on_PET-MAD": {"CCHCH2CCCH2CH2CO* + H*": 11, "CCCH2CCCH2CH2CHO* + H*": 2, "cyclo[C(CH2CH2CHO)CCH2CHC]*": 1, "cyclo[CCCH2CH2CH(O)CCHCH2]*": 1, "others": 1}, "formation_energy_eV": {"reaction": "8 CH4(g) + H2O(g) → CCHCH2CCCH2CH2CHO* + 13 H2(g)", "rev-vdW-DF2": 6.16, "r²SCAN+rVV10": 6.77, "optB88-vdW": 6.35, "RPBE": 9.59, "range": "3.43 eV, 48% of their mean size (0.61 eV without RPBE)", "signs": "agree"}, "in_rev-vdW-DF2": {"bonded": "C to 3 Ir; C to 1 Ir (×2); C to 2 Ir (×2); O to 1 Ir", "bonds_to_the_slab_Å": {"C1–Ir(s)": [2.0, 2.01, 2.17], "C2–Ir(s)": [2.31], "C7–Ir(s)": [2.1, 2.1], "C8–Ir(s)": [2.11, 2.13], "C15–Ir(s)": [2.14], "O17–Ir(s)": [1.95]}, "own_bonds_Å": {"C1–C2": 1.41, "C2–C4": 1.52, "C4–C7": 1.52, "C7–C8": 1.47, "C8–C9": 1.52, "C9–C12": 1.54, "C12–C15": 1.52, "C15–O17": 1.4}, "bader_charge_e": -1.01, "bader_charges_e": {"C1": -0.39, "C2": -0.05, "C4": 0.05, "C7": -0.21, "C8": -0.19, "C9": 0.04, "C12": 0.05, "C15": 0.4, "O17": -0.92}, "work_function_eV": {"clean": 5.53, "with_it": 4.77}, "d_band_centre_of_the_bonded_atoms_when_clean_eV": -2.08, "largest_move_of_a_slab_atom_Å": 0.15, "wavenumbers_cm-1": "112 137 197 200 265 286 303 320 339 374 393 413 486 507 550 571 597 649 691 757 805 824 873 890 910 947 961 1022 1055 1059 1113 1156 1167 1186 1227 1240 1259 1271 1291 1367 1395 1409 1431 2888 2890 2925 2927 2934 2967 2983 3016", "poses_and_their_eV_above_it_on_the_structures_mesh": [["C to 3 Ir; C to 1 Ir (×2); C to 2 Ir (×2); O to 1 Ir", 0.0], ["C to 3 Ir; C to 1 Ir (×2); C to 2 Ir (×2); O to 1 Ir", 0.21], ["C to 3 Ir; C to 1 Ir (×2); C to 2 Ir (×2); O to 1 Ir", 0.26], ["C to 2 Ir; C to 1 Ir (×3); O to 1 Ir", 0.87]], "structure_Å": "C1 0.00 0.00 0.85; C2 -1.23 -0.17 1.51; H3 -1.54 0.61 2.22; C4 -1.86 -1.53 1.75; H5 -2.95 -1.38 1.83; H6 -1.53 -1.90 2.75; C7 -1.58 -2.58 0.69; C8 -0.44 -3.51 0.74; C9 0.43 -3.61 1.98; H10 0.54 -2.64 2.48; H11 1.44 -3.95 1.70; C12 -0.22 -4.67 2.88; H13 0.41 -4.87 3.77; H14 -1.21 -4.33 3.23; C15 -0.41 -5.94 2.08; H16 -1.22 -6.60 2.45; O17 0.78 -6.66 1.96; Ir(s) 0.83 -1.06 -0.64; Ir(s) -1.45 0.66 -0.62; Ir(s) 1.10 1.47 0.03; Ir(s) -1.72 -1.94 -1.31; Ir(s) -3.19 -3.73 -0.01; Ir(s) 0.39 -3.64 -1.20; Ir(s) -1.08 -5.44 0.10; Ir(s) 1.02 -7.12 0.08"}, "run_times": ["a search for a fragment's poses with the learned potential PET-MAD (89 atoms): 603 s on 16 vCPUs (AMD EPYC).", "relaxations with a learned potential, and not DFT (89 atoms): 52 s on one shared H100.", "rev-vdW-DF2 relaxation of a slab, 5 runs (72 to 89 atoms): 37 to 237 s each on 16 vCPUs (AMD EPYC).", "rev-vdW-DF2 single point on a slab, with a search for lower electronic states, 3 runs (72 to 89 atoms): 23 to 707 s each on 16 vCPUs (AMD EPYC).", "r²SCAN+rVV10 single point on a slab, with a search for lower electronic states, 2 runs (72 to 89 atoms): 120 to 344 s each on 16 vCPUs (AMD EPYC).", "optB88-vdW single point on a slab, with a search for lower electronic states, 2 runs (72 to 89 atoms): 48 to 110 s each on 16 vCPUs (AMD EPYC).", "RPBE single point on a slab, with a search for lower electronic states, 2 runs (72 to 89 atoms): 37 to 49 s each on 16 vCPUs (AMD EPYC).", "rev-vdW-DF2 force constants of an adsorbate by finite differences in the DFT code, 3 runs (89 atoms): 671 to 1,260 s each on 16 vCPUs (AMD EPYC, Intel Xeon)."]}